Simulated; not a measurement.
{"formula": "CaFe4Sb12", "space_group": "Im-3", "property": "sound speeds, the Debye temperature, and rough estimates of the thermal conductivity", "method": {"name": "Christoffel's equation for sound, starting from the crystal as relaxed in revTPSS", "program": "VASP 6.6.1", "in_general": "The elastic constants, from strained cells in the ground state's own method, give the speeds and the Debye temperature. Cahill's model gives the conductivity of a glass, and Slack's formula a rough one for the crystal, with no scattering calculated and the anharmonicity guessed from Poisson's ratio. In our test on 51 measured crystals, with r²SCAN's elastic constants, Slack's was typically off by a factor of 2.6, either way. The ground state's own program gives the stresses. Our own scripts fit the elastic constants to them, and apply the published formulas."}, "values": {"longitudinal_sound_speed_of_a_polycrystal_in_km/s": null, "shear_sound_speed_of_a_polycrystal_in_km/s": null, "Debye_mean_of_the_sound_speeds_in_km/s": null, "highest_sound_speed_in_any_direction_in_km/s": null, "lowest_sound_speed_in_any_direction_in_km/s": null, "acoustic_impedance_of_a_polycrystal_in_MRayl": null, "Debye_temperature_from_the_elastic_constants_in_K": null, "least_lattice_thermal_conductivity_at_300_K_by_Cahill's_model_in_W/(m_K)": null, "lattice_thermal_conductivity_at_300_K_by_Slack's_formula_in_W/(m_K)": null}, "structure": {"cell": {"a": 9.146}, "sites": [["Ca", "2a", 0, 0, 0], ["Fe", "8c", 0.25, 0.25, 0.25], ["Sb", "24g", 0, 0.1629, 0.3335]], "relaxed_in": "revTPSS", "starting_structure": "a calculated one from the Materials Project"}, "notes_on_the_results": {"notes": ["Sound, from the elastic constants by VASP's revTPSS: not settled. A strained cell lies 1.9 meV per atom higher than it would if its stress were linear in the strain, so the stresses give no reliable elastic constants. That can happen where a strain lets an open shell's orbitals or spins settle into another state, or where the crystal is near an instability."]}, "run_times": {"this_calculation": ["The learned potential PET-OMat, finite-difference Hessian to precondition DFT's relaxation, 3 runs (17 atoms): 9 to 10 s each on 4 vCPUs (AMD EPYC), summing to 29 s.", "VASP, revTPSS relaxation in a fixed cell for the elastic constants, 3 runs (17 atoms, 8×8×8 k-mesh, spin-polarised): from 28 min (2 steps) to 6.4 h (3 steps) on 32 vCPUs, summing to 12 h.", "Together these used 390 vCPU-hours."]}}